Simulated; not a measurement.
{"formula": "MnInCr2O6", "space_group": "P1", "property": "refractive index and optical absorption", "method": {"name": "r²SCAN+U by independent particles, moved to HSE06's gap, without excitons, local fields, phonons or spin–orbit coupling", "program": "dft", "known_error": "We have no test on magnets, and in our tests on 54 other crystals with direct gaps over 1.2 eV, it missed the refractive index measured below the gap by 3% on average."}, "notes": ["Spin–orbit coupling, which is left out, may change the gap and this spectrum.", "The onsets share the error of HSE06's gap. In our tests on 44 magnetic insulators of 3d metals, HSE06 missed the measured gap, mostly an edge of absorption, by 0.7 eV on average, and was usually too wide.", "The remaining notes are on the crystal's structure and ground state.", "In our tests on oxides, the gap in r²SCAN with a U missed measured ones by 0.5 eV on average, and was about as often too wide as too narrow.", "r²SCAN+U can choose the wrong magnetic order, or give one to a crystal that really has none."], "caution": "Some of these results are doubtful; see the notes after them.", "values": {"refractive_index_at_long_wavelengths": 2.21, "electronic_permittivity": 4.87, "refractive_index_at_589_nm": 2.3, "refractive_index_at_589_nm_by_polarisation": {"at 57° from c": 2.2, "at 48° from c": 2.34, "at 28° from b": 2.36}, "birefringence_at_long_wavelengths": 0.139, "birefringence_at_589_nm": 0.167, "abbe_number": null, "onset_of_direct_absorption_at_1_per_μm_eV": 2.64, "onset_above_band_gap_eV": 0.04, "onset_of_direct_absorption_at_10_per_μm_eV": 3.36, "direct_absorption_at_589_nm_per_μm": 0, "efficiency_of_an_ideal_solar_cell_0.5_μm_thick_by_direct_absorption_percent": 8.1}, "structure": {"cell": {"a": 5.104, "b": 5.131, "c": 5.41, "alpha": 62.08, "beta": 63.43, "gamma": 61.38}, "sites": [["Mn", "1a", 0, 0, 0], ["In", "1a", 0.491, 0.4871, 0.5351], ["Cr", "1a", 0.2044, 0.2034, 0.3921], ["Cr", "1a", 0.6962, 0.6982, 0.908], ["O", "1a", 0.0674, 0.4019, 0.7084], ["O", "1a", 0.2999, 0.9269, 0.1764], ["O", "1a", 0.4313, 0.8316, 0.6691], ["O", "1a", 0.5749, 0.3242, 0.1839], ["O", "1a", 0.8312, 0.0683, 0.6983], ["O", "1a", 0.9254, 0.5991, 0.182]], "relaxed_in": "r²SCAN+U (U = 1.7 eV on Mn and 1 eV on Cr)", "starting_structure": "a calculated one from the Alexandria database"}, "ground_state": {"method": "r²SCAN+U", "program": "dft", "energy_above_hull_meV_per_atom": 69, "magnetic_order": "antiferromagnetic"}, "notes_on_the_results": {"notes": ["Every transition is moved up by 1.50 eV, which makes the least direct gap 2.62 eV, as in HSE06. The band gap in HSE06 is 2.60 eV, and without phonons nothing is absorbed between the two.", "The transition across r²SCAN+U's least direct gap is weak: its Kane energy 2|p|²/m is 0.02 eV, as a mean over polarisations. No transition at that point up to 3.0 eV higher has a mean Kane energy of 1 eV.", "Some polarisation reaches 1 per μm at 2.62 eV, and at 3.22 eV all of them do, a spread of 0.60 eV. The first polarisation lies at 62° from c and the last at 47° from b, 28° apart. In between, the strongest absorption falls back to 1.2 per μm, at 3.11 eV.", "Up to 10 eV, the mean ε₂, smoothed by 0.1 eV, has peaks of 2.0 at 3.5 eV and 6.3 at 7.7 eV.", "The mean index rises by 0.1040 from 656 to 486 nm, for an Abbe number of 12.5, which doesn't count, since the crystal absorbs at or near those wavelengths.", "Sunlight (AM1.5G) offers 5.1 mA/cm² above the band gap of 2.60 eV, of which a film 500 nm thick on a mirror, with no reflection at its front, absorbs 3.8. With only the radiative loss of a perfect absorber with that gap, a film's efficiency would be 8.1%. That is as uncertain as the absorption near the edge.", "The shift exceeds the gap that it corrects, so the strength of the absorption near the edge is uncertain. Where that absorption is strong, the index is uncertain too, even at long wavelengths. In a magnet one shift for all transitions is crude, and those within an ion's own shell, which colour many such crystals, are missing."]}, "run_times": {"this_property": ["HSE06 single point (20 atoms, 32 k-points, spin-polarised): 37 s on 16 vCPUs (AMD EPYC).", "r²SCAN+U single point with independent-particle optics (20 atoms, 192 k-points, 96-point k-mesh for the optics, 173 bands, k·p interpolation between the k-points, spin-polarised): 2.5 min on 16 vCPUs (AMD EPYC).", "r²SCAN+U single point with independent-particle optics (20 atoms, 192 k-points, 1 k-point for the optics, 55 empty bands, spin-polarised): 96 s on 16 vCPUs (AMD EPYC).", "Together these used 75 vCPU-minutes."]}}